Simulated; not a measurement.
{"title": "A matched pair for the selective deposition of Ru: Ru(tmm)(CO)₃, with HBpin as the inhibitor, on Ru(0001) and on SiO₂", "precursor": "Ru(tmm)(CO)₃ [tricarbonyl(trimethylenemethane)ruthenium]", "inhibitor": "HBpin [pinacolborane]", "series": ["Selective deposition: Ru(tmm)(CO)₃ [tricarbonyl(trimethylenemethane)ruthenium], after each inhibitor, on two surfaces. The first is bare Ru(0001), and the second is amorphous SiO₂ with 4.1 OH per nm²"], "method": "Plane-wave PAW DFT, on periodic slabs. Learned potentials quenched any glass and proposed the poses and paths, and r²SCAN+rVV10 refined the lowest, so it gives the structures, bond lengths and charges. The other functionals' energies are single points on those structures, with hybrids only where the slab has a gap. A lower pose or path may exist, and only a few sorts of first reaction were searched. On a layer those were up to three sorts at what is left of the surface, and one attack on the inhibitor.", "known_errors": "Such calculations failed our test of whether they predict a measured selectivity. A kinetic rule, which we fixed beforehand, turned their energies into a call of growth on one surface, on the other, or with no selectivity. It was right for 22 of 50 published cases (44%), where always saying “no selectivity” is right for 25. Of the 25 selective cases it got 6 and had 3 backwards, and it called 9 of the other 25 selective. Where all the functionals agreed it was right for 19 of 38. On 24 further cases it got 11, as does that same guess. This tests the slabs, the energies and that rule together, and says nothing of any one energy's accuracy. The simpler comparisons of rates that are given here weren't tested themselves, and neither they nor the methods' agreement should be read as a forecast of whether or where a film grows. Each surface is one small, ideal patch, which is taken to stay as it is. A rate is that of the most reactive site that was found, however scarce, so a face with few such sites can seem as reactive as one with many. Steps, grain boundaries, dirt, later reactions, the precursor's decomposition in the gas and the growth of nuclei are left out, so a ratio of first steps' rates isn't a film's selectivity. This method's transition states missed our check against measurements: r²SCAN+rVV10 put 18 of 19, mostly of small molecules on silicon and metals, lower against the gas than experiments do, and was off by 0.38 eV on average (76% of their mean size, or 3.7 decades in a rate at 250 °C), and rev-vdW-DF2 by 0.30 eV (59%). A second check judged r²SCAN+rVV10's mean errors by pass marks that we fixed beforehand. Its measurements are mostly of small molecules, and its desorptions mostly of weakly bound ones, near 200 K. The 55 free-energy barriers to desorption from metals were 22% off, mostly too high, which passes, but is no better than guessing one value for all (rev-vdW-DF2 was 30% off, mostly too low, and misses). Without Au and Ag r²SCAN+rVV10's error is 32%, which would miss. The 31 on bare oxides and graphite were 18% off, which passes (rev-vdW-DF2 was 29% off, and misses). The 20 prefactors of desorption were 1.5 decades off, mostly too high, which only just passes, but is no better than guessing one value for all. The 16 free-energy barriers to a first reaction on metals were 26% off, mostly too low, which misses (rev-vdW-DF2 was 26% off, mostly too low, and misses). The 14 free-energy barriers to a layer's decomposition on metals were 51% off, mostly too high, which misses, and is no better than guessing one value for all (rev-vdW-DF2 was 50% off, and misses). The worst was four times too high, in a perfect layer that left its fragments no free site, and 3 more layers gave no value. The 10 chances that a precursor reacts at a collision were 4.2 decades off, too high in 8, which misses, and is no better than guessing one value for all (rev-vdW-DF2 was 4.0 decades off, too high in 8, and misses). About half of those references are our estimates from the dose that saturates a face, whereas the calculation is for its best site. The 12 chances that H₂ or CH₄ reacts at a collision with a metal were 1.6 decades off, too high in 12, which passes (rev-vdW-DF2 was 1.0 decades off, too high in 10, and passes). The 43 full layers' densities were 27% off, which misses. On metals the outcome was right for 42 of 43 molecules that react on heating, and 18 of 27 that leave whole, which misses. Another 5 of its slowest cases hadn't ended. No rate was checked for a precursor of Mo, Ru or Hf, on a native oxide, or for any precursor on a layer. The SiO₂ slab isn't in its lowest form. The values here count from the slab as it was prepared, unless they say otherwise.", "definitions": "Energies are electronic ones, in eV, with no zero-point term. A binding energy, a top and a reaction energy count from the surface and the molecule apart, and are negative where they lie lower. A reaction's top is its highest saddle, or what stands in for one, and its products may lie higher still. Its barrier is that top above the whole molecule's bound state, as it's given. No barrier was searched between that state and the gas or a path's start, so the desorption barrier is taken as the binding's size. A reaction's values are those of the site where its path was followed, and its product may lie lower at another. A table of the fastest reaction's rates takes each method's own fastest at each temperature. But on a layer each reaction's way in from the gas was followed too, and gives the top where it's the harder step. A layer's loss counts from the intact layer, with any co-reactant apart. It's that of one of the better-held molecules, so a weaker one may go sooner, and the last ones later. A method that has no value for it is given r²SCAN+rVV10's in the fates. Those and the uptakes are a freshly dosed layer's, before any co-reactant. A star marks what is bound to the surface, and ·H a molecule or ligand that has taken up a hydrogen.", "rates": {"about": "Rates are by transition-state theory, from each named method's energies on r²SCAN+rVV10's structures, with a value for each temperature. The spread is the range of the methods' logarithms. rev-vdW-DF2 and optB88-vdW are close kin, so their agreement shows little. Gases are ideal, with their translation, rigid rotation, symmetry number and spin. Calculated vibrations are r²SCAN+rVV10's harmonic ones, of the whole molecule and of the surface's light atoms that it engages. A small imaginary one counts as real, and any under 50 cm⁻¹ is raised to that. Estimated vibrations come from a rule of ours, which turns a gas's rigid motions into soft vibrations and is fitted to calculated ones, so their prefactors are only typical ones. On 919 calculated states, most of them outside that fit, it misses the free energy's thermal part by 12% on average (about 13-fold in a rate at 280 °C), and by far more with bulky ligands, so it's shifted to match a like calculated state where there is one. For a bulky precursor that is bonded or reacting on an insulator's layer, that shift instead comes from fits of ours to how tightly its structure is held, made on about 4,000 calculated states. With each face left out in turn, they miss those states' thermal part by 5% on average (about threefold in a rate at 250 °C). They're less sure in the most crowded states, and at a top that is no saddle. On a conductor's layer the same fits are used, and are less sure, since they were made on insulators. They're corrected there by half of their mean miss on the clean face, for that precursor or else for others. Every site is taken to cover 0.2 nm², to match the calculated one, to ignore its neighbours and to trap each molecule that strikes it while it's empty. Desorption follows from that by detailed balance. “At once” marks a constant over kT/h, about 10¹³ s⁻¹, where this theory fails and no spread is given. A reaction's rate is how fast an unreacted site is converted for good, if that were its only reaction. A product can fall back until its by-product leaves, or until a further step uses it up, which is assumed to take a second. Only the time that a site spends unreacted is counted, so a rate can exceed that step's. A layer's group that leaves as a molecule counts as lost only once it's in the gas. An H atom that splits off an arriving molecule on a metal is assumed not to return. The rate includes the wait for a molecule, so it can't exceed the collisions, and methods that all reach that limit may still differ on the barrier. Tunnelling, other conformers and a weakly bound molecule's free gliding are left out, so the spread isn't the whole error. These are single steps on an ideal face, and not rates of growth.", "celsius": [150, 250, 350], "pressures_Pa": {"precursor": 10, "inhibitor": 100}}, "surfaces": {"Ru(0001)": {"is": "bare Ru(0001)", "work_function_eV": {"r²SCAN+rVV10": 5.15}}, "SiO₂": {"is": "amorphous SiO₂ with 4.1 OH per nm²", "note": "This is one patch of 1.5 nm² of one glass, whose sites differ from each other and from other patches'. It has strained small rings, and hollows about 5 Å deep.", "its_form_here": "These are the values of another form of the surface, 0.02 eV below the prepared one in r²SCAN+rVV10, to which it relaxed once a molecule was taken off.", "slab's_band_edges_from_the_vacuum_eV": {"r²SCAN+rVV10": {"highest_filled": -7.92, "lowest_empty": -1.73}, "HSE06-D3(BJ)": {"highest_filled": -8.86, "lowest_empty": -1.55}}}}, "precursor_on_the_clean_surfaces": {"Ru(0001)": {"cell": "1.01 nm², 64 atoms before the gas, 3×3 k-points and 540 eV", "doubts": ["Some of these results are doubtful; see the notes after them."], "whole_molecule": {"held_by": "10 bonds between its C and the face's Ru, 3 bonds between its Ru and the face's Ru and 1 bond between its O and the face's Ru", "shortest_distances_Å": {"its C to the face's Ru": 2.0, "its Ru to the face's Ru": 2.66, "its O to the face's Ru": 2.19}, "its_most_stretched_bond": "Ru–C, by 61%", "bader_charge_of_the_bound_molecule_e": -1.39, "binding_energy_eV": {"r²SCAN+rVV10": -4.17, "rev-vdW-DF2": -3.54, "optB88-vdW": -3.2, "spread": "0.97 eV (23%)"}, "vibrations": "calculated", "desorption": {"log10_prefactor_per_second_at_250_C": 18.9, "log10_rate_constant_per_second": {"r²SCAN+rVV10": [-32.3, -22.5, -15.8], "rev-vdW-DF2": [-24.7, -16.3, -10.7], "optB88-vdW": [-20.7, -13.1, -8.0], "spread": [11.6, 9.4, 7.8]}}}, "fastest_reaction_by_r²SCAN+rVV10_at_250_C": {"equation": "Ru(tmm)(CO)₃ → C₇H₅O₃Ru* + H*, by C–H scission", "doubts": ["Its top is the highest structure on the lowest way through all that DFT's search calculated, and may be no true saddle.", "Some of these results are doubtful; see the notes after them."], "sort": "scission of one of its C–H bonds", "lengths_at_its_top_Å": {"C–H, parting": 1.57}, "bader_charge_of_the_gas's_atoms_at_its_end_e": -1.74, "reaction_energy_eV": {"r²SCAN+rVV10": -4.55, "rev-vdW-DF2": -3.88, "optB88-vdW": -3.49, "spread": "1.06 eV (23%)"}, "vibrations": "calculated", "log10_prefactor_per_second_at_250_C": 13.1, "notes_on_the_results": {"doubts": ["An approximate top stands in for its transition state, so its rate is rough."]}}, "other_reactions": [{"equation": "Ru(tmm)(CO)₃ → Ru(tmm)(CO)₂* + CO*", "doubts": ["Some of these results are doubtful; see the notes after them."], "r²SCAN+rVV10": {"reaction_energy_eV": -4.26}, "notes_on_the_results": {"doubts": ["At 250 °C its product mostly falls back.", "Its top has no imaginary vibration among the atoms that were moved, so it's very flat, or needs more of the face to move.", "Its reaction energy is that of a lower form of the product, to which no way was calculated."]}}], "notes_on_the_results": {"doubts": ["The bound molecule has a bond far longer than in the gas (Ru–C, by 61%), so it's only loosely called whole. Its binding, and the barriers that count from it, are those of a molecule that has already opened or partly come apart."]}}, "SiO₂": {"cell": "1.45 nm², 101 atoms before the gas, 1×1 k-points and 540 eV", "whole_molecule": {"held_by": "1 hydrogen bond between its O and the face's H", "shortest_distances_Å": {"its O to the face's H": 2.04}, "bader_charge_of_the_bound_molecule_e": 0.04, "binding_energy_eV": {"r²SCAN+rVV10": -0.86, "rev-vdW-DF2": -0.73, "optB88-vdW": -1.06, "HSE06-D3(BJ)": -0.93, "ωB97M-V": -0.89, "spread": "0.33 eV (38%)"}, "vibrations": "calculated", "desorption": {"log10_prefactor_per_second_at_250_C": 17.6, "log10_rate_constant_per_second": {"r²SCAN+rVV10": [8.8, 10.5, 11.6], "rev-vdW-DF2": [10.3, 11.7, 12.7], "optB88-vdW": [6.3, 8.5, 9.9], "HSE06-D3(BJ)": [7.9, 9.8, 11.0], "ωB97M-V": [8.4, 10.2, 11.4], "spread": [4.0, 3.2, 2.8]}}}, "fastest_reaction_by_r²SCAN+rVV10_at_250_C": {"equation": "O–H* + Ru(tmm)(CO)₃ → O–Ru(CO)₃(tmm·H)*", "doubts": ["Some of these results are doubtful; see the notes after them."], "sort": "addition of the face's O–H to its tmm ligand and its Ru", "lengths_at_its_top_Å": {"O–H, parting": 1.51, "H–C, forming": 1.3, "Ru–O, forming": 3.41}, "bader_charge_of_the_gas's_atoms_at_its_end_e": 0.73, "reaction_energy_eV": {"r²SCAN+rVV10": -1.23, "rev-vdW-DF2": -1.05, "optB88-vdW": -1.39, "HSE06-D3(BJ)": -1.19, "ωB97M-V": -1.33, "spread": "0.34 eV (28%)"}, "vibrations": "calculated", "log10_prefactor_per_second_at_250_C": 12.0, "notes_on_the_results": {"doubts": ["By r²SCAN+rVV10 at 250 °C its product mostly falls back, so its rate rests on the assumed further step, and would be higher if that is quicker.", "Its reaction energy is that of a lower form of the product, to which no way was calculated."]}}, "other_reactions": [{"equation": "Ru(tmm)(CO)₃ → Ru(tmm)(CO)₂* + CO", "doubts": ["Some of these results are doubtful; see the notes after them."], "r²SCAN+rVV10": {"reaction_energy_with_the_by_product_in_the_gas_eV": 0.93}, "notes_on_the_results": {"doubts": ["Its saddle is very loose, or another motion's."]}}]}}, "inhibitor_on_the_clean_surfaces": {"SiO₂": {"cell": "1.45 nm², 101 atoms before the gas, 1×1 k-points and 540 eV", "whole_molecule": {"held_by": "2 hydrogen bonds between its O and the face's H", "shortest_distances_Å": {"its O to the face's H": 1.84}, "bader_charge_of_the_bound_molecule_e": 0.05, "binding_energy_eV": {"r²SCAN+rVV10": -1.01, "rev-vdW-DF2": -0.98, "optB88-vdW": -1.21, "HSE06-D3(BJ)": -1.07, "ωB97M-V": -1.03, "spread": "0.23 eV (23%)"}, "vibrations": "calculated", "desorption": {"log10_prefactor_per_second_at_250_C": 17.3, "log10_rate_constant_per_second": {"r²SCAN+rVV10": [6.5, 8.6, 10.0], "rev-vdW-DF2": [6.8, 8.9, 10.2], "optB88-vdW": [4.1, 6.7, 8.3], "HSE06-D3(BJ)": [5.8, 8.0, 9.5], "ωB97M-V": [6.2, 8.4, 9.8], "spread": [2.7, 2.2, 1.9]}}}, "fastest_reaction_by_r²SCAN+rVV10_at_250_C": {"equation": "O–H* + HBpin → O–B(pin)* + H₂", "sort": "exchange of its H with the face's O–H", "lengths_at_its_top_Å": {"O–H, parting": 1.15, "B–H, parting": 1.35, "H–H, forming": 1.06, "B–O, forming": 1.48}, "reaction_energy_with_the_by_product_in_the_gas_eV": {"r²SCAN+rVV10": -0.94, "rev-vdW-DF2": -0.84, "optB88-vdW": -0.98, "HSE06-D3(BJ)": -0.86, "ωB97M-V": -0.91, "spread": "0.14 eV (15%)"}, "desorption_barrier_of_the_by_product_eV": {"r²SCAN+rVV10": 0.06, "rev-vdW-DF2": 0.07, "optB88-vdW": 0.09, "HSE06-D3(BJ)": 0.09, "ωB97M-V": 0.08, "spread": "0.03 eV"}, "vibrations": "calculated", "log10_prefactor_per_second_at_250_C": 11.2}}}, "inhibitor_layers": {"Ru(0001)": {"form": "a layer of BC₆H₁₂O₂ from HBpin, held by B–Ru and O–Ru bonds (HBpin → BC₆H₁₂O₂* + ½ H₂)", "molecules_in_the_cell": 4, "molecules_per_nm2": 2.5, "height_Å": 5.9, "bonds_to_the_face": {"B–Ru": {"for_each_molecule": 1.5, "mean_Å": 2.27}, "O–Ru": {"for_each_molecule": 1.0, "mean_Å": 2.24}}, "share_of_the_face_hidden_from_above": 0.91, "widest_opening_from_above_Å": 1.5, "widest_opening_with_one_missing_Å": 5.1, "energy_of_adding_the_first_eV": {"r²SCAN+rVV10": -1.46, "rev-vdW-DF2": -1.14, "optB88-vdW": -1.14, "spread": "0.32 eV (22%)"}}, "SiO₂": {"form": "a layer of BC₆H₁₂O₂ from HBpin, held by B–O bonds, in place of some of the face's H (HBpin + H* → BC₆H₁₂O₂* + H₂)", "doubts": ["Some of these results are doubtful; see the notes after them."], "molecules_in_the_cell": 4, "molecules_per_nm2": 2.8, "height_Å": 4.7, "bonds_to_the_face": {"B–O": {"for_each_molecule": 1.0, "mean_Å": 1.36}}, "share_of_the_face_hidden_from_above": 0.91, "widest_opening_from_above_Å": 1.2, "widest_opening_with_one_missing_Å": 4.7, "face's_protons_left_in_the_cell": {"O–H": 2}, "energy_of_adding_the_first_eV": {"r²SCAN+rVV10": -1.79, "rev-vdW-DF2": -1.7, "optB88-vdW": -1.96, "HSE06-D3(BJ)": -1.77, "ωB97M-V": -1.78, "spread": "0.26 eV (15%)"}, "loss_by_heat": {"equation": "C₆H₁₂BO₃* + H* → C₆H₁₃BO₃", "doubts": ["Some of these results are doubtful; see the notes after them."], "reaction_energy_with_the_by_product_in_the_gas_eV": {"r²SCAN+rVV10": 2.33, "rev-vdW-DF2": 1.97, "optB88-vdW": 2.36, "HSE06-D3(BJ)": 2.25, "ωB97M-V": 2.39, "spread": "0.42 eV (18%)"}, "vibrations": "calculated and estimated", "log10_rate_per_molecule_per_second": {"r²SCAN+rVV10": [-9.8, -5.4, -2.3], "rev-vdW-DF2": [-7.5, -3.5, -0.8], "optB88-vdW": [-8.7, -4.4, -1.6], "HSE06-D3(BJ)": [-9.6, -5.2, -2.2], "ωB97M-V": [-10.2, -5.7, -2.6], "spread": [2.7, 2.2, 1.8]}, "notes_on_the_results": {"doubts": ["Its top has no imaginary vibration among the atoms that were moved, so it's very flat, or needs more of the face to move.", "The step C₆H₁₂BO₃* + H* → C₆H₁₃BO₃ uses up a cell's 2 remaining acidic H, so by itself it can take at most 2 of its 4 molecules, and only thins the layer.", "The layer is crowded, in that its weakest molecule gains up to 0.8 eV less than a lone one in r²SCAN+rVV10. Any one molecule's loss can relieve that, so a fast loss may only thin the layer."]}}, "notes_on_the_results": {"doubts": ["By r²SCAN+rVV10 this form wouldn't be taken up in 100 s at 100 Pa and then stay for a second, between 100 and 300 °C, so the layer may not form.", "Its first molecule's energy is -1.79 eV in r²SCAN+rVV10, where the separate calculation of its reactions on the clean face gave -0.94, at another site or in another pose or cell."]}}}, "precursor_on_a_full_layer": {"Ru(0001)": {"cell": "1.57 nm², with 184 atoms in the slab and its layer, 2×2 k-points and a cutoff of 540 eV", "whole_molecule": {"held_by": "no bond or hydrogen bond, going by distances", "shortest_distances_Å": {"its C to an inhibitor's H": 2.57}, "height_of_its_Ru_above_the_undisturbed_layer's_highest_heavy_atom_Å": 2.5, "bader_charge_of_the_bound_molecule_e": -0.02, "binding_energy_eV": {"r²SCAN+rVV10": -0.5, "rev-vdW-DF2": -0.36, "optB88-vdW": -0.54, "spread": "0.18 eV (36%)"}, "vibrations": "estimated", "desorption": {"log10_rate_constant_per_second": {"r²SCAN+rVV10": [12.9, "at once", "at once"], "rev-vdW-DF2": ["at once", "at once", "at once"], "optB88-vdW": [12.4, "at once", "at once"]}}}}, "SiO₂": "It wasn't calculated, since this layer isn't shown to stay at any of these temperatures, by any of the methods."}, "precursor_on_a_layer_with_one_molecule_missing": {"Ru(0001)": {"cell": "1.57 nm², with 163 atoms in the slab and its layer, 2×2 k-points and a cutoff of 540 eV", "not_searched": ["No further reaction was searched, since in the learned potential the precursor reacts freely with the face itself."], "whole_molecule": {"held_by": "bonding of its C to the face's Ru, bonding of its Ru to the face's Ru and bonding of its O to the face's Ru", "shortest_distances_Å": {"its C to the face's Ru": 1.96}, "height_of_its_Ru_above_the_undisturbed_layer's_highest_heavy_atom_Å": -3.0, "bader_charge_of_the_bound_molecule_e": -1.32, "binding_energy_eV": {"r²SCAN+rVV10": -4.09, "rev-vdW-DF2": -3.43, "optB88-vdW": -3.33, "spread": "0.76 eV (19%)"}, "vibrations": "estimated", "desorption": {"log10_prefactor_per_second_at_250_C": 19.3, "log10_rate_constant_per_second": {"r²SCAN+rVV10": [-29.3, -20.0, -13.7], "rev-vdW-DF2": [-21.4, -13.6, -8.4], "optB88-vdW": [-20.2, -12.7, -7.6], "spread": [9.1, 7.3, 6.1]}}}}, "SiO₂": "It wasn't calculated, since this layer isn't shown to stay at any of these temperatures, by any of the methods."}, "comparison": {"about": "These are calculated steps on ideal slabs, and no forecast of whether or where a film grows, even where the methods agree. A rule that we built on such steps called 22 of 50 published cases of selective deposition rightly (44%), where always saying “no selectivity” gets 25. What follows comes from the same states as the rates above. The precursor's uptake is how often an empty site gains it for at least a second. Where the bound molecule stays that long, every collision is assumed to count, less any that a calculated saddle before that state turns back. Otherwise it's the collisions times the chance of its likeliest reaction that leaves its central atom there. It has a range where a product can fall back or carry that atom off, or where the whole molecule, if it ignored its neighbours, would fill most sites but leaves within a second, as the further step that uses that state up takes a second or no time. Where r²SCAN+rVV10 has a by-product leave within that second, its calculated exit is the further step, and gives no range. By our own criterion the inhibitor stays where a lone molecule takes the layer's form within 100 s at 100 Pa, and then can't return to the gas within a second. A form that loses an H to a metal, or an acidic one to a bare metallic nitride's N or a metal's adsorbed O (whose hop to the metal is assumed), stays instead unless it's over 0.2 eV uphill in free energy, with that H adsorbed or gone as H₂ at 0.1 Pa, and always where we lack the H's energy. The layer is then taken to be complete, unless heat removes one of its molecules, or takes one over the top of a scission on a metal (other than a β hydrogen's), within a second, which may only thin it, and the precursor then has no rate. Nor has it where a form that wouldn't last crosses such a top, or loses one of two fragments other than H, sooner than it returns to the gas. Otherwise, where no form stays the surface is taken to be clean, though a few molecules may still break there, and where only another form does, whose layer wasn't calculated, the precursor has no rate. A layer is full by our own cut-off on what a further molecule gains, and a missing molecule's site is as it was before the inhibitor came. Further bonds, cross-links and reactions of a molecule's leftover ligands are left out, and only a few sorts of loss were searched. A form that has given off a by-product is assumed not to return, though on a hydroxylated oxide it might, by taking a neighbouring OH's proton.", "the_inhibitor's_fate": {"Ru(0001)": {"note": "These leave out its decomposition, which has no calculated rate.", "r²SCAN+rVV10": ["stays unless it decomposes", "stays unless it decomposes", "stays unless it decomposes"], "rev-vdW-DF2": ["stays unless it decomposes", "stays unless it decomposes", "stays unless it decomposes"]}, "SiO₂": {"r²SCAN+rVV10": ["doesn't stay by the paths that were found", "doesn't stay by the paths that were found", "doesn't stay by the paths that were found"], "rev-vdW-DF2": ["doesn't stay by the paths that were found", "doesn't stay by the paths that were found", "doesn't stay by the paths that were found"], "optB88-vdW": ["doesn't stay by the paths that were found", "doesn't stay by the paths that were found", "doesn't stay by the paths that were found"], "HSE06-D3(BJ)": ["doesn't stay by the paths that were found", "doesn't stay by the paths that were found", "doesn't stay by the paths that were found"], "ωB97M-V": ["doesn't stay by the paths that were found", "doesn't stay by the paths that were found", "doesn't stay by the paths that were found"]}}, "log10_of_the_precursor's_uptake_on_Ru(0001)_over_that_on_SiO₂": {"without the inhibitor": {"r²SCAN+rVV10": [7.6, 8.0, "7.0 to 9.6"], "rev-vdW-DF2": ["7.9 to 9.6", "7.5 to 11.0"], "optB88-vdW": ["4.7 to 6.4", "4.8 to 8.3"]}}, "at_250_C": {"the inhibitor": "By r²SCAN+rVV10, on Ru(0001) the inhibitor stays unless it decomposes, and on SiO₂ it doesn't stay by the paths that were found. On Ru(0001) no rate is given for the layer's loss by heat or H₂. On SiO₂ the inhibitor would react in about 10^2.5 s, so a longer dose or a slightly lower barrier would leave some of it. The film's own surface is like Ru(0001), so in this model further doses of the inhibitor would fare on the film as they do there.", "without the inhibitor": "By r²SCAN+rVV10, on Ru(0001) the precursor binds by 4.2 eV and stays, and is assumed to be taken up at every collision, which is an upper limit, as any barrier on its way in is left out. On Ru(0001) its bound state already has a bond far longer than in the gas, and so is partly reacted. On SiO₂ the precursor is taken up by reacting (O–H* + Ru(tmm)(CO)₃ → O–Ru(CO)₃(tmm·H)*), at about 10^-4 s⁻¹. Its calculated uptake is at least tenfold faster on Ru(0001) by all 3 methods."}}}